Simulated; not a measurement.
{"formula": "ZrCo2", "space_group": "Fd-3m", "property": "surface energy and work function", "of": {"face": "(1 1 0)", "termination": "half a plane of Co, with ZrCo at 1.23 Å beneath it as cut"}, "method": {"name": "r²SCAN on a slab", "program": "dft", "known_error": "In our r²SCAN tests on four faces of Fe and Ni, work functions were 0.25 to 1.0 eV too low, and Fe's mean surface energy matched measurement; other magnets' are untested."}, "notes": ["The slab was started in the crystal's magnetic order, and no other was tried at the face.", "The surface stress is rough: in our test on one face of a metal, it went from 0.8 to 1.9 N/m with the mesh and the thickness.", "The moments are sizes, for each element's outermost atoms, however deep those lie. Each is within a sphere whose radius is about 0.4 of its atom's shortest bond, so a change in that bond at the face changes the value by that alone.", "The cut leaves half of one plane on each side, and a face that ends in a whole plane can have very different values.", "The cut breaks 41.0 Zr–Co (2.88 Å), 17.6 Co–Co (2.46 Å) and 5.9 Zr–Zr (3.01 Å) bonds per nm², for the two new faces together.", "The slab is bare and stoichiometric. A learned potential (PET-OMat) chose its cut and starting positions, from which r²SCAN relaxed it. A reconstruction may have been missed, and no other thickness was tried.", "The remaining notes are on the crystal's structure and ground state.", "r²SCAN puts the magnetic metals Cr, Fe and Co too low in energy beside many of their compounds, so one that has been made can seem unstable, most of all where that element is among its competing phases.", "r²SCAN can give a metal moments that are too large, or that the real one lacks, and can choose the wrong order."], "values": {"surface_energy_J_per_m2": 2.43, "work_function_eV": 4.09, "tensile_surface_stress_averaged_over_directions_N_per_m": 1.7, "outer_atoms_move_out_from_slab_middle_A": {"Co": -0.21}, "moment_within_spheres_of_topmost_atoms_μB": {"Co": 1.77, "Zr": 0.36}, "their_moment_within_spheres_in_the_crystal_μB": {"Co": 1.39, "Zr": 0.35}}, "structure": {"origin_choice": 2, "cell": {"a": 6.946}, "sites": [["Zr", "8a", 0.125, 0.125, 0.125], ["Co", "16d", 0.5, 0.5, 0.5]], "relaxed_in": "r²SCAN", "starting_structure": "a measured one from the Crystallography Open Database", "slab": {"atoms": 30, "thickness_A": 12.3, "surface_cell": {"a": 4.91, "b": 6.95, "gamma": 90.0}}}, "ground_state": {"method": "r²SCAN", "program": "dft", "energy_above_hull_meV_per_atom": 34, "magnetic_order": "ferromagnetic"}, "notes_on_the_results": {"notes": ["Another cut of this face gives 2.43 J/m², as the mean of its two sides.", "Another cut of this face gives 2.41 J/m², as the mean of its two sides."]}, "run_times": {"this_property": ["The learned potential PET-OMat, first guess at the structure, which DFT may not use (6 atoms): 8 s on 4 vCPUs (AMD EPYC).", "The learned potential PET-OMat, screening and relaxations of candidate slabs, 3 runs (at most 96 atoms): from 42 s (1 face) to 95 s (7 faces) on 16 vCPUs, summing to 3.0 min.", "r²SCAN relaxation in a fixed cell, 7 runs (spin-polarised, cell with vacuum): from 52 s (18 atoms, 64 k-points, 4 steps) to 9.7 min (60 atoms, 24 k-points, 7 steps) on 16 vCPUs (AMD EPYC), summing to 31 min.", "r²SCAN single point, 10 runs (spin-polarised): from 32 s (18 atoms, 121 k-points, cell with vacuum) to 7.4 min (60 atoms, 44 k-points, cell with vacuum) on 16 vCPUs (AMD EPYC), summing to 25 min.", "r²SCAN single point, 3 runs (6 atoms, spin-polarised): from 95 s (2,057 k-points) to 3.8 min (2,376 k-points) on 4 vCPUs (AMD EPYC), summing to 7.4 min.", "Together these used 16 vCPU-hours.", "These runs were for 7 cuts of its faces together."]}}